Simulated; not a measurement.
{"formula": "Sc6ZrAl", "space_group": "Cmmm", "property": "magnetic moments under pressure", "method": {"name": "r²SCAN, from cells of slightly less and more volume with the shape and atoms relaxed, at 0 K", "program": "dft", "known_error": "In our tests of r²SCAN on three strongly magnetic metals, the net moment's fall with pressure was within 12% of the measured one in two of them, but three times too small in YFe₂, and in 29 crystals whose d ln m/d ln V was 1 or more, another meta-GGA found no magnetic order in half, and typically differed by a factor of two in the rest."}, "caution": "The crystal's structure or ground state is in some doubt; see the notes after the results.", "values": {"log_moment_slope_with_log_volume": 1.86, "hydrostatic_bulk_modulus_GPa": 62.0}, "structure": {"cell": {"a": 7.992, "b": 9.833, "c": 4.743}, "sites": [["Sc", "4e", 0.25, 0.25, 0], ["Sc", "4h", 0.2785, 0, 0.5], ["Sc", "4j", 0, 0.2232, 0.5], ["Zr", "2a", 0, 0, 0], ["Al", "2b", 0.5, 0, 0]], "relaxed_in": "r²SCAN", "starting_structure": "a calculated one from the Alexandria database"}, "ground_state": {"method": "r²SCAN", "program": "dft", "energy_above_hull_meV_per_atom": 102, "magnetic_order": "antiferromagnetic"}, "notes_on_the_results": {"notes": ["With 2% less and more volume (steps of 0.02 in ln V), and the shape and atoms relaxed, in the same magnetic order, the pressure changes by +1.28 and −1.20 GPa, which is a bulk modulus of 62.0 GPa. Each 1% of volume changes a by 0.45%, b by 0.30% and c by 0.26%.", "The integral of the spin density's size, which is 0.33 μB per atom, changes by −3.96% when squeezed and by +3.47% when stretched, so d ln m/d ln V is 1.86.", "The remaining notes are on the crystal's structure and ground state.", "DFT often gives a metal weak moments that the real one lacks, so this one's may not be real."]}, "run_times": {"this_property": ["r²SCAN relaxation in a fixed cell, 8 runs (8 atoms, 480 k-points, spin-polarised): from 47 s (1 step) to 2.0 min (4 steps) on 16 vCPUs (Intel Xeon), summing to 9.3 min."]}}